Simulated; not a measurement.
{"formula": "CaBi2TiO6", "space_group": "R3", "property": "electronic permittivity and Born charges", "method": {"name": "HSE06 perturbation theory, with the ions held, on the structure from r²SCAN", "program": "dft", "known_error": "In our tests of HSE06 on 19 crystals without moments, the electronic permittivity was typically 2% from the measured one, and at worst 35% too low."}, "notes": ["The indices and the reflectance, at normal incidence, hold well below the gap and above the vibrations, and the polarisability is by Clausius and Mossotti's relation. A single permittivity is a mean over directions, and the single index and the reflectance follow from the mean electronic permittivity. The principal indices are listed lowest first, and the birefringence is their spread.", "Tensors have x along a and y in the plane of a and b, and a Born tensor is that of the atom at its site's listed position, with a row for each direction of the field. An element's sites are numbered in the structure's order.", "The structure's stability wasn't tested in HSE06.", "The values leave out spin–orbit coupling.", "The remaining notes are on the crystal's structure and ground state.", "With spin–orbit coupling a gap in r²SCAN is usually too narrow, so it needn't be nearer the real one than the gap without."], "values": {"electronic_permittivity": 5.22, "refractive_index": 2.28, "principal_refractive_indices": [2.208, 2.322, 2.322], "birefringence": 0.114, "reflectance_below_the_gap": 0.153, "electronic_polarisability_Å3_per_formula_unit": 19.7, "electronic_permittivity_tensor": [[5.39, 0, 0], [0, 5.39, 0], [0, 0, 4.88]], "born_charges_e": [{"site": "Ca", "mean": 2.67, "tensor": [[2.78, 0.14, 0], [-0.14, 2.78, 0], [0, 0, 2.46]]}, {"site": "Bi1", "mean": 4.75, "tensor": [[5.27, -0.42, 0], [0.42, 5.27, 0], [0, 0, 3.69]]}, {"site": "Bi2", "mean": 4.29, "tensor": [[4.06, 0.34, 0], [-0.34, 4.06, 0], [0, 0, 4.75]]}, {"site": "Ti", "mean": 4.85, "tensor": [[5.24, 0.36, 0], [-0.36, 5.24, 0], [0, 0, 4.06]]}, {"site": "O1", "mean": -2.66, "tensor": [[-1.97, 0.09, -0.23], [0.47, -3.38, -0.68], [-0.36, -0.58, -2.62]]}, {"site": "O2", "mean": -2.86, "tensor": [[-2.16, -0.22, -0.79], [-0.33, -4.06, -0.32], [-0.87, -0.3, -2.37]]}]}, "structure": {"cell": {"a": 5.793, "c": 14.543}, "sites": [["Ca", "3a", 0, 0, 0], ["Bi", "3a", 0, 0, 0.2214], ["Bi", "3a", 0, 0, 0.7144], ["Ti", "3a", 0, 0, 0.5031], ["O", "9b", 0.031, 0.7545, 0.6047], ["O", "9b", 0.0951, 0.3396, 0.1125]], "relaxed_in": "r²SCAN", "starting_structure": "a calculated one from the Alexandria database"}, "ground_state": {"method": "r²SCAN", "program": "dft", "energy_above_hull_meV_per_atom": 64, "magnetic_order": "none"}, "notes_on_the_results": {"notes": ["The remaining notes are on the crystal's structure and ground state.", "Without spin–orbit coupling, a wide gap in r²SCAN of an oxide of Bi is typically within about 10% of the measured edge of absorption."]}, "run_times": {"this_property": ["HSE06 single point (10 atoms, 16 k-points): 5 s on 16 vCPUs (AMD EPYC).", "HSE06 DFPT permittivity and Born charges with their ground state (10 atoms, 16 k-points, 32-point k-mesh for the field's response in a reduced basis, 256-point k-mesh for the sum of the electric susceptibility, 2×2×2 k-mesh for the exact exchange in that response): 10 min on 32 vCPUs (Intel Xeon).", "Together these used 5.4 vCPU-hours."]}}